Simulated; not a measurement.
{"formula": "KNpCl5", "space_group": "C2/c", "property": "altermagnetism and spin splitting", "method": {"name": "r²SCAN+U (U = 1 eV on Np)", "program": "dft", "known_error": "Its classing of a given order agreed with a second analysis for all 137 antiferromagnets in our tests, and r²SCAN overstated the largest splitting by 40% in the one metal that we set against photoemission (Yang et al., arXiv:2405.12575)."}, "notes": ["These values belong to the calculated collinear order, which may well not be the real one, and another order would have others.", "In the calculated order, spins are opposed in all of the Np–Np pairs at 5.31 Å and in none at 7.30 Å. The real crystal's pattern can be another.", "The remaining notes are on the crystal's structure and ground state.", "The moments on neptunium are the spins alone, without the orbital moment, which opposes the spin and is usually as large or larger. The real moments on neptunium, and their order, may be quite different, or they may vanish.", "With spin–orbit coupling a gap in r²SCAN+U is usually too narrow, so it needn't be nearer the real one than the gap without.", "r²SCAN+U can choose the wrong magnetic order, or give one to a crystal that really has none."], "caution": "The crystal's structure or ground state is in some doubt; see the notes after the results.", "values": {"is_altermagnet": true, "largest_spin_moment_within_a_sphere_μB": 2.85, "wave_type": "d", "mean_splitting_in_the_top_1_eV_of_filled_states_eV": 0.018, "mean_splitting_in_the_bottom_1_eV_of_empty_states_eV": 0.007, "largest_splitting_in_those_filled_states_eV": 0.105, "is_clearly_below_other_sorts_of_order": false, "best_other_order_less_best_altermagnet_meV_per_magnetic_atom": null}, "structure": {"cell": {"a": 11.981, "b": 8.342, "c": 10.616, "beta": 113.72}, "sites": [["K", "4e", 0, 0.4676, 0.25], ["Np", "4a", 0, 0, 0], ["Cl", "4e", 0, 0.0742, 0.25], ["Cl", "8f", 0.0757, 0.2906, 1], ["Cl", "8f", 0.2185, 0.1024, 0.6198]], "relaxed_in": "r²SCAN+U (U = 1 eV on Np)", "starting_structure": "a calculated one from the Alexandria database"}, "ground_state": {"method": "r²SCAN+U", "program": "dft", "energy_above_hull_meV_per_atom": 27, "magnetic_order": "antiferromagnetic", "kind_of_order_is_decided_in_this_method": false}, "notes_on_the_results": {"notes": ["It is an altermagnet, of d-wave type. No translation or inversion takes one spin's atoms to the other's, but a twofold rotation does. So the two spins' bands are split, with a sign that changes across two surfaces through Γ. Of the orders that were searched, the best that isn't an altermagnet came out no higher than it. That compares the best order of each sort on the structure and k-points of the search's rougher runs, and so leaves out what each gains by relaxing. An order that alternates from cell to cell is no altermagnet. For each of the 5 distinct ways to double the cell, the one that is most like this order was also run, with no atom moved from this order's own relaxed structure. The lowest of those, which alternates across the (100) planes, lies within 0.5 meV per Np of it, which is too close to rank.", "The splittings leave out spin–orbit coupling, and are between each band and the same band of the other spin at its k-point. A mean splitting is over a mesh of 251 k-points that is skewed to keep off the planes where symmetry allows no splitting. The largest splitting found in the top 1 eV of the filled states is 0.11 eV, between −0.11 and 0.00 eV from the valence top, at the zone-boundary point k = (0.5, 0.5, 0). Bands are paired in order of energy, which understates a splitting where they cross. Here k is in the reciprocal axes of the conventional cell.", "The remaining notes are on the crystal's structure and ground state.", "The magnetic order is undecided, since the lowest states are too close to rank with confidence.", "The gap depends on the order: in r²SCAN+U and on the same k-points, another state, with a net moment of 3.0 μB per formula unit, has a gap that is 0.16 eV narrower."]}, "run_times": {"this_property": ["r²SCAN+U single point with band energies (14 atoms, 75 k-points, bands at 125 k-points, spin-polarised): 95 s on 16 vCPUs (Intel Xeon).", "r²SCAN+U single point, 6 runs (spin-polarised): from 63 s to 1.9 min (both of those: 28 atoms, 32 k-points) on 16 vCPUs (Intel Xeon), summing to 8.5 min.", "Together these used 2.7 vCPU-hours."]}}